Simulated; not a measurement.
{"formula": "Ce2Br2Cl3", "space_group": "C2/m", "property": "orbital make-up of the electronic states", "method": {"name": "r²SCAN+U (U = 1 eV on Ce), with Löwdin's projections of the states", "program": "dft", "known_error": "We haven't tested it with a U on an f shell, and without a U another choice of orbitals often changes a share by 10 to 60% of itself, and typically moves a centre by 0.1 eV, or by 0.3 for an early metal's d and 0.7 for a metal's p."}, "notes": ["The DFT code projects the states on free atoms' orbitals, made orthogonal by Löwdin's method, and our own script averages over energy, so counts and shares are approximate.", "A shell's centre is the mean energy of the middle 80% of its filled states, over all its element's atoms, and its marks are the means around their 10% and 90% points. Its count includes its share of the bonds, so a formally empty shell has one too.", "Energies are from the valence-band top, and states are counted down to −12 eV, or −17 for Ce 5d, Br 4p and Cl 3p. A shell may have gaps between its marks, so its centre is a mean and needn't be a level. Weight in a distant band can pull a mark far out, and the centre too.", "The U lowers the filled states of the shell that it acts on and raises the empty ones, so these figures depend on its size.", "The shares of the highest filled and the lowest empty state are means over any states that are degenerate with them. Those within 0.3 eV can differ, since a flatter band nearby can outweigh that state.", "The rest of the states lies in shells that aren't named, such as most elements' outer s, or in no orbital, as between the atoms. Most metals' empty p shells aren't projected on, so their neighbours' counts and shares take in part of that weight.", "The d shell of Ce is wide enough to take in part of the neighbours' states, so its weight in the filled states can be too high.", "These states are calculated without spin–orbit coupling, which would split Br 4p and Ce 4f.", "The remaining notes are on the crystal's structure and ground state.", "In our tests on UO₂, CeO₂ and CeF₃, the gap in r²SCAN+U was about 1 to 3 eV too narrow (against the measured gaps in Chen and Kaltsoyannis, J. Phys. Chem. C 126, 11426, 2022; Lukens et al., Chemical Science, 2023; and Itoh et al., Journal of Luminescence, 2009).", "r²SCAN+U can choose the wrong magnetic order, or give one to a crystal that really has none."], "caution": "The crystal's structure or ground state is in some doubt; see the notes after the results.", "values": {"filled_shells": {"Ce 5d": {"electrons_per_atom": 1.2, "centre_eV": -5.6, "lower_mark_eV": null, "upper_mark_eV": -2.3}, "Ce 4f": {"electrons_per_atom": 1.4, "centre_eV": -0.77, "lower_mark_eV": -2.0, "upper_mark_eV": 0.0}, "Br 4p": {"electrons_per_atom": 5.4, "centre_eV": -4.79, "lower_mark_eV": -6.2, "upper_mark_eV": -4.0}, "Cl 3p": {"electrons_per_atom": 5.4, "centre_eV": -5.51, "lower_mark_eV": -6.7, "upper_mark_eV": -4.2}}, "shares_within_0.3_eV_of_the_valence_band_top_percent": {"Ce 4f": 73, "Ce 5d": 22, "Cl 3p": 1, "Br 4p": 1, "the rest": 3}, "shares_within_0.3_eV_of_the_conduction_band_bottom_percent": {"Ce 4f": 97, "Ce 5d": 1, "Cl 3p": 1, "the rest": 1}, "shares_of_the_highest_filled_state_percent": {"Ce 4f": 82, "Ce 5d": 14, "Cl 3p": 1, "Br 4p": 1, "the rest": 2}, "shares_of_the_lowest_empty_state_percent": {"Ce 4f": 98, "Cl 3p": 1, "Ce 5d": 1, "the rest": 1}}, "structure": {"cell": {"a": 11.225, "b": 4.473, "c": 8.153, "beta": 111.09}, "sites": [["Ce", "4i", 0.3435, 0, 0.7819], ["Br", "4i", 0.3488, 0, 0.1859], ["Cl", "2a", 0, 0, 0], ["Cl", "4i", 0.1307, 0, 0.4376]], "relaxed_in": "r²SCAN+U (U = 1 eV on Ce)", "starting_structure": "a calculated one from the Alexandria database"}, "ground_state": {"method": "r²SCAN+U", "program": "dft", "energy_above_hull_meV_per_atom": 0, "magnetic_order": "antiferromagnetic"}, "notes_on_the_results": {"notes": ["Part of Ce 5d lies far down, among the s bands, which pull its lower mark down to −8.9 eV, so that isn't given as a value.", "The remaining notes are on the crystal's structure and ground state.", "The electrons with a U may settle in several states, and this is the lowest that a search found in this cell."]}, "run_times": {"this_property": ["r²SCAN+U single point with density of states (14 atoms, 80 k-points, 640-point k-mesh for the density of states, spin-polarised): 6.1 min on 16 vCPUs (Intel Xeon)."]}}